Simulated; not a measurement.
{"formula": "Tl2SnAs2S6", "space_group": "P-3", "property": "electric field gradients and quadrupole couplings", "method": {"name": "r²SCAN+rVV10", "program": "dft", "known_error": "In our tests on 74 crystals, 83 quadrupole couplings of various elements lay typically 10% from the measured ones, and within 25% four times in five, though small ones can be far off."}, "notes": ["The gradients are for atoms at rest. Vzz is the tensor's principal value of largest size. A coupling is the size of eQVzz/h, for the isotope's tabulated quadrupole moment Q (Stone, IAEA, INDC(NDS)-0833, 2021).", "Spin–orbit coupling is left out, which can move the gradients at and beside Tl and Sn. In our tests it moved some heavy elements' by next to nothing, and Bi's in Bi₂Se₃ by over half.", "We haven't compared a gradient at Tl with measurement, so the known error doesn't cover it.", "The remaining notes are on the crystal's structure and ground state.", "The gap in r²SCAN+rVV10 is typically 20 to 30% too narrow, by our tests."], "caution": "Some of these results are doubtful; see the notes after them.", "values": {"sites": {"Tl": {"Vzz_1e21_V_per_m2": -3.06, "asymmetry": 0.0}, "Sn": {"Vzz_1e21_V_per_m2": -1.13, "asymmetry": 0.0}, "As": {"Vzz_1e21_V_per_m2": -19.0, "asymmetry": 0.0, "Vzz_axis": "along c", "isotope": "75As", "quadrupole_coupling_size_MHz": 143, "highest_NQR_line_MHz": 71.3}, "S": {"Vzz_1e21_V_per_m2": -14.3, "asymmetry": 0.97, "isotope": "33S", "quadrupole_coupling_size_MHz": 24.0, "highest_NQR_line_MHz": 13.8}}}, "structure": {"cell": {"a": 6.685, "c": 7.155}, "sites": [["Tl", "2d", "1/3", "2/3", 0.3831], ["Sn", "1a", 0, 0, 0], ["As", "2d", "1/3", "2/3", 0.9253], ["S", "6g", 0.1203, 0.3347, 0.7679]], "relaxed_in": "r²SCAN+rVV10", "starting_structure": "a measured one from the Crystallography Open Database"}, "ground_state": {"method": "r²SCAN+rVV10", "program": "dft", "energy_above_hull_meV_per_atom": 0, "magnetic_order": "none"}, "notes_on_the_results": {"notes": ["By Löwdin's projections, As's p orbital along the axis of Vzz holds 1.14 electrons, and the two across it 0.83 each on average. These counts move charge from anions to cations, so they compare only between sites with like neighbours, and to about 0.03 electron. In our tests such counts followed large changes of a gradient, but not always those of about 10%.", "Where the asymmetry is near 1, Vzz's sign and axis say little."]}, "run_times": {"this_property": ["r²SCAN+rVV10 single point with electric field gradients (11 atoms, 150 k-points): 15 s on 4 vCPUs (AMD EPYC).", "r²SCAN+rVV10 single point (11 atoms, 150 k-points): 21 s on 4 vCPUs (AMD EPYC).", "Together these used 2.4 vCPU-minutes."]}}